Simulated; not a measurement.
{"film": "CoSi2", "face": "CoSi₂(111)", "precursor": "CoCp(CO)2", "co_reactants": ["Si2Cl6", "H2"], "abbreviations": {"CpH": "cyclopentadiene, C5H6", "Cp": "cyclopentadienyl, C5H5"}, "about": "A calculated cycle of thermal atomic layer deposition (ALD), in growth on one face of the film itself, so it says nothing of nucleation on another material. Its values are calculated, and use a measurement only where they say so. The precursor and the process may never have been tried, and volatility wasn't calculated. * marks an adsorbed species, (g) a gas and (s) a solid. Formulas show which atoms are joined, and no multiple bonds.", "caveat": "In rev-vdW-DF2's tests of this slab with Cl, CO and an adatom, a finer k-mesh than the energies' moved an energy of adsorption by up to 0.02 eV (1.6%), a wider cell (where the site was the same) by 0.01 eV (1.2%), and more held layers by 0.09 eV (7.5%), where the percentages are of those energies' mean size.", "series": ["Thermal ALD on CoSi₂(111) with Si2Cl6 and then H2, in which the metal's precursor changes", "Thermal ALD on CoSi₂(111) from CoCp(CO)2, in which the co-reactant changes", "Thermal ALD from CoCp(CO)2 and Si2Cl6 and then H2, in which the film or its face changes"], "conditions": "CoCp(CO)2 at 10 Pa for 2 s, then Si2Cl6 at 100 Pa for 10 s, then H2 at 100 Pa for 10 s, each followed by 5 s in vacuum.", "method": {"slab": "The slab was cut from the crystal at rev-vdW-DF2's lattice (a = 5.349 Å), and is 10.7 Å thick, with its lowest 50% of atoms held and Si outermost. In rev-vdW-DF2 it had the lowest surface energy of 18 endings of 9 low-index faces that aren't polar, each in its smallest cell, at chemical potentials midway between those of the film's equilibria with its two neighbouring solids.", "dft": "Plane-wave PAW DFT in our DFT code. Each adsorbed fragment and each step was calculated alone on a slab about 11 to 14 Å wide. Learned potentials proposed poses and paths, and rev-vdW-DF2 gave the structures and the adsorbates' harmonic vibrations. r²SCAN+rVV10, optB88-vdW and RPBE are single points on those. optB88-vdW is close kin to rev-vdW-DF2, so their agreement shows little. RPBE has no dispersion, and can leave a molecule unbound on those structures, which acts as a false barrier to its landing, so its kinetics means little for bulky precursors.", "network": "The steps were listed by rule: the loss of each ligand, the scissions of small fragments, chosen transfers of H and of ligands, and the ways to volatile products. A step outside that list may be faster. A metal complex or silane that any of our cycles doses is taken only in the pose in which it lands, even where a step makes it on the face. Some have a form that is lower by 0.2 to about 2 eV, so such a step can be far too slow. A larger ligand breaks down only by the one or two routes that a rough search with the learned potential PET-MAD found easiest, and takes H in one order. That choice matters: for one Ru precursor, adding other cycles' carbon fragments cut the growth 7 to 600 times, and the precursor's own deposition thousands of times.", "rates": "Harmonic transition-state theory, on the adsorbates' own modes less a saddle's lowest, with those under 50 cm⁻¹ raised to that, and ideal gases with their full entropy. There's no tunnelling, and equivalent paths count once. Diffusion and a molecule's landing in its adsorbed state are assumed to have no barrier. An atom joins or leaves a solid, with no barrier, as a bare adatom. On a flat face a lone one usually lies well above the solid, so the last ligand may leave more easily at a real step or island. A metal atom can also do so with one of the face's O, as at a kink, and in a further run with one halogen. Either can give etching, which may or may not be real. Where DFT's layers of a compound film's own elements, or of Al or Zn, gather into islands, atoms also pass straight between those and the solids, which can speed etching as well as growth, though a step's values are a lone adatom's. Other atoms first have to leave theirs.", "simulation": "Our own mean-field rate equations, with 15 sites a nm² and nothing fitted to measurements, ran from the clean face for up to 100 cycles. Residues can go on building up for thousands, so even a growth that isn't marked as still changing may later fall, or stop. By-products never return, one with a metal, Si or B but no C or H leaves no faster than its vapour pressure in that functional allows (where it isn't also a reactant, and the calculated solids and 100 Pa of O2 can make it up; RPBE's is often many powers of ten above the others', and can give false etching), and the face keeps its structure. In a cycle, residues stay on top and block the face, and a solid that their chemical potentials favour is only noted. The precursor was also run by itself, on the steps that all its cycles on this face share, and once more with its metal's carbides, nitrides, oxides and phosphides free to grow and one atomic layer of the film within reach. Any carbon of its own can also become graphite, with no barrier, in a third such run, and in no other. In those three its own O, and its N except on a nitride, are crowded as its other fragments are. No other solid has a surface of its own, so the model can miss the growth of an oxide that ends a real window. The cycles ended sooner only where they repeated exactly, or were very slow to integrate. Any others are marked as still changing if their deposit varied by over 5% plus 0.005 atoms a nm² in the last 30, unless they swing. A swing's mean can depend on the time steps. The metal and each calculated compound of the film's two elements can grow, with no barrier to nucleation or to mixing, though a bare metal atom reaches a compound only through its pure solid, and one atomic layer of the earlier film can react in each cycle, or in the whole of a reactant's run by itself. Many windows rest on that depth. Si or B that nothing takes up stays adsorbed, so its dose limits itself by assumption. Bare foreign adatoms that are under 1e-20 a site name no solid, unless the face also holds islands of them, or bare carbon chains.", "crowding": "A fragment's binding weakens as in DFT's layers of it, or of one with the same two or more atoms other than H, and steeply beyond the densest, which a small cell can make too sharp for a large ligand. Any other, and NH3, is raised by the layer's spreading pressure times its van der Waals footprint, and if it's volatile by at most its binding. Any attraction in DFT's layers is left out, unless single atoms gather into islands. A gas with a calculated vapour pressure counts as volatile above 1e-4 Pa, a sharp switch that can itself start or stop the growth. Only this cycle's own layers lend their curves, so another cycle on this face may crowd the same fragment differently. A molecule that may lie on top of the layer takes almost no room, so one that evaporates slowly can pile up past a layer. A metal complex's saddle is raised as its reactants are, and any other by the mean of its two sides. There are no hydrogen bonds between unlike species, so NH3 and H2O are hindered too much. In 5678 of our rev-vdW-DF2 calculations of a fragment or a saddle in a layer of another, made after this rule was chosen, the mean rise was 0.52 eV, and 0.80 eV by this rule, whose mean error was 0.50 eV (77% of the rises' mean size). 40% of those layers were of O, CO, Cl or F, and 75% on pure metals. A full layer can jam, since a step's products need their whole size in it, which can give a false lack of growth. Growth can be very sensitive to those sizes: making one residue 7% smaller cut one cycle's a hundredfold, and giving fragments that differ only in H their own sizes, in place of one, moved some onsets by over 200 K, in several functionals alike. The model also assumes that H crowds only H, that bare metal atoms crowd only each other, that a co-reactant's own O, N, halogen, Si, B, Al or Zn species crowd only each other (but for O beside a halide or oxide precursor), and that all the rest crowd each other. In DFT's layers those groups do crowd each other. The assumption stands in for a real layer's defects and for reactions on top of it, so the groups' amounts can add up to more than a real face holds. One further run has a single group. Where a layer was calculated in two cells, and its lone fragment binds more strongly in the wider one than in the narrower, that gain is left out, as is any smaller repulsion."}, "checks_against_measurements": ["This model missed our pass mark against published processes (70% of each outcome right, and temperatures within 50 K, better than guessing their median and 75% in order). So did an earlier version, whose cases guided its changes. It ran at its own doses, on flat faces, and is fitted to no case, but wasn't built blind to any. Growth counted, self-limited or not, at any temperature that the paper tried, unless one foreign solid stayed favoured. The figures are rev-vdW-DF2's. Its new cases are too few for a pass. Of 6 processes that grew the metal, it grew it in 3, but all of those are just old cases with one more dose. In 6 that grew an oxide or a nitride, it grew no metal, but nothing else either. For 7 precursors, its temperatures of decomposition were a mean 219 K from the published ones (42% of the absolute temperature; +162 K with its sign), or 120 K (23%; +40 K) if their carbon can become graphite, against 85 K for guessing their median. Many of the published ones are only upper bounds, and one is disputed. On the old cases, which are no test of the changes, it grew the metal in 19 of the 24 that did (RPBE in 4, and rev-vdW-DF2 in 2 if every adsorbate crowds every other), and wrongly in 3 of the 11 that didn't. It was off by 78 K (16%; +58 K) in 18 lowest reported temperatures of growth, against 47 K for guessing, and by 267 K (50%; +255 K) in 8 of decomposition, or 126 K (24%; +37 K) with graphite, against 86 K. Temperatures outside 50 to 650 °C count as those ends, and without graphite 9 of the 15 precursors didn't decompose below 650 °C. Most of the processes that grew the metal burn the ligands of Ru, Rh or Ir, and none confirms the model's growth from a chloride, or of a silicide or an aluminide.", "Against the tabulated enthalpies of 26 whole reactions of 12 precursors (halides, carbonyls and RuO₄), for each molecule of precursor, the mean absolute error was 1.57 eV (47% of the mean size) in rev-vdW-DF2, 1.59 (47%) in r²SCAN+rVV10, 1.94 (57%) in optB88-vdW and 1.76 (52%) in RPBE. Every one was too far uphill in every method, so the methods' spread doesn't show this error. VASP repeated three of them in all but RPBE, and was a further 0.05 to 0.36 eV uphill (2% to 13% of the error). In rev-vdW-DF2, 93 differences between them of over 0.3 eV (5.1 on average) were 15% off, and 95% had the right sign. So rev-vdW-DF2 missed our pass mark (0.5 eV and 15%). For 3 that burn two precursors' ligands, the mean absolute error was 5.53 eV (8.9% of the mean size) in rev-vdW-DF2, 4.46 (7.1%) in r²SCAN+rVV10, 5.67 (9.1%) in optB88-vdW and 4.88 (7.8%) in RPBE. So rev-vdW-DF2 missed our pass mark (the same).", "Against 15 barriers of small molecules on Ru, Rh, Ir and NiAl, derived from measurements (three are those of functionals that match molecular beams, one of them RPBE), the mean absolute error was 0.41 eV (46% of the mean size) in rev-vdW-DF2, 0.50 (55%) in r²SCAN+rVV10, 0.35 (39%) in optB88-vdW and 0.16 (18%) in RPBE. On average rev-vdW-DF2 put the 7 from the gas 0.56 eV (77%) too low, the 5 splittings on the surface 0.29 eV (31%) too low and the 3 recombinations 0.28 eV (22%) too high. In rev-vdW-DF2, 29 differences between them of over 0.2 eV (0.87 on average) were 58% off, and 86% had the right sign. So rev-vdW-DF2 missed our pass mark (0.2 eV and 25%, with differences under 50% off and 85% right in sign). RPBE met it. Trends between faces are barely tested. No measured case had a halogen, a precursor or a large ligand, or was on Mo or a silicide.", "Against 9 binding energies of H, O and small molecules on Ru, Rh and Ir, derived from measurements, the mean absolute error was 0.33 eV (29% of the mean size) in rev-vdW-DF2, 0.49 (43%) in r²SCAN+rVV10, 0.33 (29%) in optB88-vdW and 0.29 (25%) in RPBE. In rev-vdW-DF2, all of them were too strong. RPBE's error is mostly that of NH₃ and two alkanes, which it binds too weakly or not at all. In rev-vdW-DF2, 7 differences between them of over 0.2 eV (0.61 on average) were 25% off, and 100% had the right sign. So rev-vdW-DF2 missed our pass mark (0.2 eV and 25%, with differences under 50% off and 85% right in sign). Trends between faces are barely tested. No measured case had a halogen, a precursor or a large ligand, or was on Mo or a compound."], "this_network": {"fragments": 85, "steps": {"with a saddle": 118, "with no saddle on their lowest proposed path": 3, "with an estimated top": 3, "dropped, since a fragment of theirs falls apart by itself": 2}, "layers": 18}, "how_steps_are_given": "Each functional's list is the reaction energy and the barrier (electronic, in eV), and log10 of the rate constant per second at 200, 300 and 400 °C. All are for the bare face, and count from reactants that lie apart, so crowding changes them. A rate is the constant times each reactant's coverage, and a landing's is for one site at its dose's pressure. The bonds and the prefactor are rev-vdW-DF2's, and the prefactor goes with the electronic barrier at 300 °C. The lists of fastest steps rank only scissions, chosen transfers and desorption, and not additions or most other reverse steps, which may be faster.", "cycle": {"simulation": "rev-vdW-DF2's at 375 °C", "outcome": "self-limited growth, off the film's composition, with solid C favoured", "its last cycle's balance for each Co atom, to two figures, without traces but with side reactions, which an endless supply of gas can make huge": "CoCp(CO)2(g) + 0.25 Si2Cl6(g) + 1.2 H2(g) → 0.49 Co2Si(s) + 0.68 CpH(g) + 0.073 C2H4(g) + 0.72 C2H2(g) + 2 CO(g) + 1.5 HCl(g)", "route": "One closed route along that cycle's net flows, for one unit of Co2Si. Others run beside it, so its net reaction needn't be the balance.", "net": {"reaction": "2 CoCp(CO)2(g) + 1/2 Si2Cl6(g) + 5/2 H2(g) → Co2Si(s) + 2 CpH(g) + 4 CO(g) + 3 HCl(g)", "electronic energy, and free energy at 200, 300 and 400 °C with each gas at 1 bar, in eV": {"rev-vdW-DF2": [4.34, 1.32, 0.72, 0.13], "r²SCAN+rVV10": [4.59, 1.57, 0.97, 0.38], "optB88-vdW": [4.5, 1.48, 0.88, 0.29], "RPBE": [3.78, 0.76, 0.16, -0.43]}, "agreement": "The functionals agree on the sign at 300 °C, where they differ by up to 0.81 eV, or 119% of its mean size.", "by_other_methods": {"about": "Enthalpy at 298 K, partly from measurement. The gases and the solid's free atoms are in each method, in Gaussians, with rev-vdW-DF2's vibrations. The atoms condense by their elements' measured enthalpies of sublimation (CRC Handbook, 2000), and a compound forms from its elements in rev-vdW-DF2. It has no spin–orbit coupling, whose lowering of a heavy atom would put deposition further downhill. No rate or simulation uses it. Against the tabulated enthalpies of 12 reductions of gaseous halides and oxides by H₂, the mean absolute error was 0.46 eV (20% of the mean size) in ωB97M-V, 0.55 (23%) in ωB97M(2) and 0.35 (15%) in CCSD(T). So ωB97M-V missed our pass mark (0.5 eV and 15%). On the 26 reactions by which the slabs' methods were checked, the mean absolute error was 0.72 eV (21% of the mean size) in ωB97M-V, 0.85 (25%) in ωB97M(2) and 0.32 (9.4%) in CCSD(T). On the 3 that burn ligands, the mean absolute error was 1.68 eV (2.7% of the mean size) in ωB97M-V, 1.68 (2.7%) in ωB97M(2) and 0.32 (2.1%) in CCSD(T) (on the 1 that gave a value). No scored case had Rh or Ir. The double hybrid ωB97M(2) can break down on Ni and Co complexes: it gives 4.0 eV for Ni(CO)4 → Ni + 4 CO, over twice CCSD(T)'s 1.9. No scored case had Co.", "enthalpy_at_25_°C_eV": {"ωB97M-V": 0.58, "ωB97M(2)": 6.68}}}, "doses": [{"dose": "CoCp(CO)2", "sum": "2 CoCp(CO)2(g) → 2 Co* + 2 cyclo[CCCHCHCH]* + 4 CO(g) + 2 H2(g)", "steps": [{"step": "CoCp(CO)2(g) → CoCp(CO)2*", "times": "2", "rev-vdW-DF2": [-1.32, 0.0, 3.8, 3.7, 3.7], "r²SCAN+rVV10": [-1.62, 0.0, 3.8, 3.7, 3.7], "optB88-vdW": [-1.33, 0.0, 3.8, 3.7, 3.7], "RPBE": [0.05, 0.05, -2.9, -2.6, -2.3]}, {"step": "CoCp(CO)2* → Co(CO)2* + (Cp)*", "times": "2", "note": "Its top is the highest of several saddles.", "rev-vdW-DF2": [-0.91, 0.69, 6.7, 7.9, 8.7], "r²SCAN+rVV10": [-1.05, 0.84, 5.1, 6.5, 7.5], "optB88-vdW": [-0.71, 0.72, 6.3, 7.5, 8.4], "RPBE": [-0.79, 0.81, 5.4, 6.8, 7.7], "bonds_at_the_saddle": "Co–C 2.05 Å", "log10_prefactor": 13.9}, {"step": "(Cp)* → cyclo[CCHCHCHCH]* + H*", "times": "2", "rev-vdW-DF2": [-0.11, 0.85, 5.9, 7.3, 8.3], "r²SCAN+rVV10": [-0.14, 0.95, 4.9, 6.4, 7.6], "optB88-vdW": [-0.13, 0.81, 6.3, 7.7, 8.6], "RPBE": [-0.15, 0.66, 7.9, 9.0, 9.7], "bonds_at_the_saddle": "C–H 1.58 Å", "log10_prefactor": 14.8}, {"step": "cyclo[CCHCHCHCH]* → cyclo[CCCHCHCH]* + H*", "times": "2", "rev-vdW-DF2": [0.09, 1.04, 3.2, 4.9, 6.1], "r²SCAN+rVV10": [0.01, 1.05, 3.1, 4.8, 6.0], "optB88-vdW": [0.13, 1.12, 2.4, 4.2, 5.5], "RPBE": [0.18, 1.0, 3.7, 5.3, 6.4], "bonds_at_the_saddle": "C–H 1.66 Å", "log10_prefactor": 14.1}, {"step": "Co(CO)2* → Co(CO)* + CO*", "times": "2", "rev-vdW-DF2": [-0.4, 0.05, 12.1, 12.2, 12.3], "r²SCAN+rVV10": [-0.49, 0.02, 12.4, 12.5, 12.5], "optB88-vdW": [-0.44, 0.04, 12.3, 12.4, 12.4], "RPBE": [-0.55, 0.03, 12.4, 12.5, 12.5], "bonds_at_the_saddle": "Co–C 2.34 Å", "log10_prefactor": 12.7}, {"step": "Co(CO)* → Co* + CO*", "times": "2", "rev-vdW-DF2": [0.49, 1.57, -4.2, -1.3, 0.8], "r²SCAN+rVV10": [0.19, 1.36, -1.9, 0.6, 2.4], "optB88-vdW": [0.54, -4.2, -1.3, 0.7], "RPBE": [0.53, 1.61, -4.5, -1.6, 0.5], "bonds_at_the_saddle": "Co–C 4.01 Å", "log10_prefactor": 12.5}, {"step": "CO* → CO(g)", "times": "4", "rev-vdW-DF2": [1.53, 1.53, 0.5, 3.1, 5.0], "r²SCAN+rVV10": [1.75, 1.75, -1.9, 1.2, 3.3], "optB88-vdW": [1.45, 1.45, 1.3, 3.9, 5.6], "RPBE": [1.16, 1.16, 4.4, 6.4, 7.7], "log10_prefactor": 16.6}, {"step": "2 H* → H2*", "times": "2", "rev-vdW-DF2": [0.66, 1.22, 1.5, 3.9, 5.5], "r²SCAN+rVV10": [0.96, 1.37, -0.1, 2.6, 4.4], "optB88-vdW": [0.55, 1.17, 2.0, 4.3, 5.9], "RPBE": [0.55, 1.21, 1.6, 3.9, 5.6], "bonds_at_the_saddle": "H–H 0.77 Å", "log10_prefactor": 14.6}, {"step": "H2* → H2(g)", "times": "2", "rev-vdW-DF2": [0.05, 0.05, 11.2, 11.2, 11.1], "r²SCAN+rVV10": [0.04, 0.04, 11.3, 11.3, 11.2], "optB88-vdW": [0.06, 0.06, 11.1, 11.1, 11.0], "RPBE": [-0.01, 0.0, 11.9, 11.7, 11.6], "log10_prefactor": 11.6}]}, {"dose": "Si2Cl6", "sum": "2 Co* + 1/2 Si2Cl6(g) → Co2Si(s) + 3 Cl*", "steps": [{"step": "Si2Cl6(g) → Si2Cl6*", "times": "1/2", "rev-vdW-DF2": [-0.49, 0.0, 4.7, 4.5, 4.1], "r²SCAN+rVV10": [-0.51, 0.0, 4.7, 4.7, 4.3], "optB88-vdW": [-0.65, 0.0, 4.7, 4.7, 4.6], "RPBE": [0.37, 0.37, -4.0, -3.1, -2.4]}, {"step": "Si2Cl6* → SiCl2SiCl3* + Cl*", "times": "1/2", "rev-vdW-DF2": [-0.92, 0.85, 3.6, 5.2, 6.3], "r²SCAN+rVV10": [-1.08, 0.83, 3.7, 5.3, 6.3], "optB88-vdW": [-0.78, 0.93, 2.7, 4.4, 5.6], "RPBE": [-0.27, 1.33, -1.6, 0.9, 2.6], "bonds_at_the_saddle": "Si–Cl 2.25 Å", "log10_prefactor": 12.6}, {"step": "SiCl2SiCl3* → SiCl3* + SiCl2*", "times": "1/2", "rev-vdW-DF2": [-0.72, 0.52, 7.0, 7.9, 8.6], "r²SCAN+rVV10": [-0.92, 0.54, 6.8, 7.7, 8.4], "optB88-vdW": [-0.6, 0.58, 6.3, 7.4, 8.1], "RPBE": [-0.63, 0.63, 5.7, 6.9, 7.7], "bonds_at_the_saddle": "Si–Si 2.83 Å", "log10_prefactor": 12.5}, {"step": "SiCl3* → SiCl2* + Cl*", "times": "1/2", "rev-vdW-DF2": [0.09, 0.36, 9.0, 9.6, 10.1], "r²SCAN+rVV10": [-0.09, 0.31, 9.5, 10.1, 10.5], "optB88-vdW": [0.15, 0.39, 8.6, 9.3, 9.8], "RPBE": [0.08, 0.38, 8.8, 9.5, 10.0], "bonds_at_the_saddle": "Cl–Si 2.86 Å", "log10_prefactor": 12.8}, {"step": "SiCl2* → SiCl* + Cl*", "rev-vdW-DF2": [0.04, 0.71, 5.3, 6.7, 7.6], "r²SCAN+rVV10": [-0.22, 0.8, 4.4, 5.9, 6.9], "optB88-vdW": [0.2, 0.73, 5.2, 6.5, 7.5], "RPBE": [-0.05, 0.77, 4.8, 6.2, 7.2], "bonds_at_the_saddle": "Si–Cl 2.74 Å", "log10_prefactor": 12.9}, {"step": "SiCl* → Cl* + Si*", "rev-vdW-DF2": [0.26, 0.64, 6.3, 7.5, 8.3], "r²SCAN+rVV10": [0.38, 0.96, 2.9, 4.7, 6.0], "optB88-vdW": [0.25, 0.52, 7.6, 8.6, 9.2], "RPBE": [0.49, 0.93, 3.3, 5.0, 6.2], "bonds_at_the_saddle": "Si–Cl 3.12 Å", "log10_prefactor": 13.2}, {"step": "Co* → Co(s)", "times": "2", "reaction_energy_eV": {"rev-vdW-DF2": 0.24, "r²SCAN+rVV10": 0.29, "optB88-vdW": 0.21, "RPBE": 0.38}}, {"step": "2 Co(s) + Si* → Co2Si(s)", "reaction_energy_eV": {"rev-vdW-DF2": -1.27, "r²SCAN+rVV10": -0.93, "optB88-vdW": -1.23, "RPBE": -1.04}}]}, {"dose": "H2", "sum": "2 cyclo[CCCHCHCH]* + 9/2 H2(g) + 3 Cl* → 2 CpH(g) + 3 HCl(g)", "steps": [{"step": "H2(g) → H2*", "times": "9/2", "rev-vdW-DF2": [-0.05, 0.0, 5.8, 5.7, 5.7], "r²SCAN+rVV10": [-0.04, 0.0, 5.8, 5.7, 5.7], "optB88-vdW": [-0.06, 0.0, 5.8, 5.7, 5.7], "RPBE": [0.01, 0.01, 5.8, 5.7, 5.7]}, {"step": "H2* → 2 H*", "times": "9/2", "rev-vdW-DF2": [-0.66, 0.56, 5.0, 6.0, 6.7], "r²SCAN+rVV10": [-0.96, 0.4, 6.6, 7.4, 7.9], "optB88-vdW": [-0.55, 0.62, 4.4, 5.5, 6.3], "RPBE": [-0.55, 0.66, 4.0, 5.1, 6.0], "bonds_at_the_saddle": "H–H 0.77 Å", "log10_prefactor": 10.9}, {"step": "cyclo[CCCHCHCH]* + H* → cyclo[CCHCHCHCH]*", "times": "2", "rev-vdW-DF2": [-0.09, 0.96, 3.5, 5.3, 6.5], "r²SCAN+rVV10": [-0.01, 1.04, 2.6, 4.6, 5.9], "optB88-vdW": [-0.13, 0.99, 3.2, 5.0, 6.3], "RPBE": [-0.18, 0.82, 5.0, 6.5, 7.6], "bonds_at_the_saddle": "C–H 1.66 Å", "log10_prefactor": 13.7}, {"step": "cyclo[CCHCHCHCH]* + H* → (Cp)*", "times": "2", "rev-vdW-DF2": [0.11, 0.96, 3.4, 5.2, 6.4], "r²SCAN+rVV10": [0.14, 1.09, 2.0, 4.0, 5.5], "optB88-vdW": [0.13, 0.95, 3.6, 5.3, 6.6], "RPBE": [0.15, 0.81, 5.0, 6.5, 7.6], "bonds_at_the_saddle": "C–H 1.58 Å", "log10_prefactor": 13.6}, {"step": "(Cp)* + H* → CpH*", "times": "2", "rev-vdW-DF2": [-0.12, 0.88, 4.7, 6.3, 7.4], "r²SCAN+rVV10": [-0.03, 1.13, 2.0, 4.1, 5.6], "optB88-vdW": [-0.14, 0.78, 5.8, 7.2, 8.2], "RPBE": [-0.04, 0.67, 6.9, 8.2, 9.0], "bonds_at_the_saddle": "C–H 1.36 Å", "log10_prefactor": 14.1}, {"step": "CpH* → CpH(g)", "times": "2", "rev-vdW-DF2": [1.07, 1.07, 7.9, 9.7, 11.0], "r²SCAN+rVV10": [1.39, 1.39, 4.5, 6.9, 8.6], "optB88-vdW": [0.95, 0.95, 9.1, 10.8, 11.9], "RPBE": [-0.15, 0.0, 13.0, 13.1, 13.1], "log10_prefactor": 19.2}, {"step": "Cl* + H* → HCl*", "times": "3", "rev-vdW-DF2": [1.07, 1.29, 0.7, 3.0, 4.7], "r²SCAN+rVV10": [1.38, 1.6, -2.5, 0.3, 2.4], "optB88-vdW": [1.01, 1.28, 0.9, 3.1, 4.8], "RPBE": [0.81, 1.18, 1.9, 4.0, 5.5], "bonds_at_the_saddle": "Cl–H 1.49 Å", "log10_prefactor": 14.4}, {"step": "HCl* → HCl(g)", "times": "3", "rev-vdW-DF2": [0.22, 0.22, 12.0, 12.2, 12.4], "r²SCAN+rVV10": [0.22, 0.22, 12.0, 12.3, 12.4], "optB88-vdW": [0.25, 0.25, 11.6, 12.0, 12.2], "RPBE": [0.0, 0.0, 13.0, 13.1, 13.1], "log10_prefactor": 14.2}]}]}, "competing_reactions": {"fastest_steps_of_each_reactant_and_ligand": {"CoCp(CO)2*": [{"step": "CoCp(CO)2* → Co(CO)2* + (Cp)*", "values": "as above"}, {"step": "CoCp(CO)2* → CoCp(CO)2(g)", "rev-vdW-DF2": [1.32, 1.32, 5.0, 7.3, 8.9], "r²SCAN+rVV10": [1.62, 1.62, 1.8, 4.7, 6.6], "optB88-vdW": [1.33, 1.33, 5.0, 7.3, 8.9], "RPBE": [-0.05, 0.0, 13.0, 13.1, 13.1], "log10_prefactor": 18.9}, {"step": "CoCp(CO)2* → Co(cyclo[CCHCHCHCH])(CO)2* + H*", "rev-vdW-DF2": [-0.03, 0.79, 5.6, 6.8, 7.7], "r²SCAN+rVV10": [-0.16, 0.64, 7.2, 8.1, 8.8], "optB88-vdW": [0.01, 0.96, 3.8, 5.3, 6.4], "RPBE": [0.11, 1.02, 3.1, 4.8, 5.9], "bonds_at_the_saddle": "C–H 1.38 Å", "log10_prefactor": 13.8}], "Si2Cl6*": [{"step": "Si2Cl6* → Si2Cl6(g)", "rev-vdW-DF2": [0.49, 0.49, 12.5, 13.1, 13.1], "r²SCAN+rVV10": [0.51, 0.51, 12.3, 13.0, 13.1], "optB88-vdW": [0.65, 0.65, 10.8, 11.8, 12.5], "RPBE": [-0.37, 0.0, 13.0, 13.1, 13.1], "log10_prefactor": 17.4}, {"step": "Si2Cl6* → SiCl2SiCl3* + Cl*", "values": "as above"}, {"step": "Si2Cl6* → 2 SiCl3*", "note": "Its top isn't a converged saddle, but is held where a learned potential's was.", "rev-vdW-DF2": [-1.73, -3.5, -0.6, 1.4], "r²SCAN+rVV10": [-1.92, 1.8, -5.9, -2.6, -0.3], "optB88-vdW": [-1.53, 1.61, -3.9, -1.0, 1.1], "RPBE": [-0.98, 2.08, -8.9, -5.0, -2.4], "log10_prefactor": 13.2}], "H2*": [{"step": "H2* → H2(g)", "values": "as above"}, {"step": "H2* → 2 H*", "values": "as above"}], "(Cp)*": [{"step": "(Cp)* → cyclo[CCHCHCHCH]* + H*", "values": "as above"}, {"step": "(Cp)* → CHCHCHCHCH*", "rev-vdW-DF2": [-0.07, 0.92, 3.6, 5.2, 6.3], "r²SCAN+rVV10": [-0.16, 0.93, 3.4, 5.1, 6.2], "optB88-vdW": [-0.09, 0.93, 3.5, 5.1, 6.2], "RPBE": [0.03, 1.0, 2.7, 4.5, 5.7], "bonds_at_the_saddle": "C–C 2.15 Å", "log10_prefactor": 13.2}], "CO*": [{"step": "CO* → CO(g)", "values": "as above"}, {"step": "CO* → C* + O*", "rev-vdW-DF2": [1.48, 2.15, -10.5, -6.6, -3.9], "r²SCAN+rVV10": [1.55, 2.27, -11.8, -7.7, -4.8], "optB88-vdW": [1.4, 2.08, -9.8, -6.0, -3.3], "RPBE": [1.83, 2.54, -14.7, -10.0, -6.8], "bonds_at_the_saddle": "C–O 1.89 Å", "log10_prefactor": 12.3}]}, "the_precursor_alone": {"about": "One dose and purge of the precursor on the clean face at 400 °C, in rev-vdW-DF2's simulation.", "gases_given_off_less_taken_up_per_nm2": {"CO(g)": 7.3, "CoCp(CO)2(g)": -3.6, "H2(g)": 3.6, "C2H2(g)": 0.11, "CpH(g)": 0.012}, "left_on_each_nm2": {"cyclo[CCCHCHCH]*": 3.6, "Si*": 1.3}, "one_of_its_routes": "CoSi2(s) + CoCp(CO)2(g) → 2 CoSi(s) + cyclo[CCCHCHCH]* + 2 CO(g) + H2(g)", "steps": [{"step": "CoCp(CO)2(g) → CoCp(CO)2*", "values": "as above"}, {"step": "CoCp(CO)2* → Co(CO)2* + (Cp)*", "values": "as above"}, {"step": "(Cp)* → cyclo[CCHCHCHCH]* + H*", "values": "as above"}, {"step": "cyclo[CCHCHCHCH]* → cyclo[CCCHCHCH]* + H*", "values": "as above"}, {"step": "Co(CO)2* → Co(CO)* + CO*", "values": "as above"}, {"step": "Co(CO)* → Co* + CO*", "values": "as above"}, {"step": "CO* → CO(g)", "times": "2", "values": "as above"}, {"step": "2 H* → H2*", "values": "as above"}, {"step": "H2* → H2(g)", "values": "as above"}, {"step": "Co* → Co(s)", "values": "as above"}, {"step": "CoSi2(s) → CoSi(s) + Si*", "times": "2", "reaction_energy_eV": {"rev-vdW-DF2": 0.13, "r²SCAN+rVV10": 0.12, "optB88-vdW": 0.24, "RPBE": -0.01}}, {"step": "1/2 Co(s) + Si* → 1/2 CoSi2(s)", "times": "2", "reaction_energy_eV": {"rev-vdW-DF2": -0.63, "r²SCAN+rVV10": -0.51, "optB88-vdW": -0.66, "RPBE": -0.47}}]}, "by_thermodynamics": {"about": "Each reactant's most favourable overall reaction by itself or with the film, whatever its rate, among the calculated solids and this network's gases, by rev-vdW-DF2's free energy at 300 °C.", "CoCp(CO)2": {"reaction": "9 CoSi2(s) + CoCp(CO)2(g) → 10 CoSi(s) + SiO2(s) + 7 SiC(s) + 5/2 H2(g)", "electronic energy, and free energy at 200, 300 and 400 °C with each gas at 1 bar, in eV": {"rev-vdW-DF2": [-9.93, -10.2, -10.16, -10.11], "r²SCAN+rVV10": [-10.56, -10.84, -10.8, -10.74], "optB88-vdW": [-10.26, -10.53, -10.5, -10.44], "RPBE": [-6.83, -7.1, -7.07, -7.01]}, "agreement": "The functionals agree on the sign at 300 °C, where they differ by up to 3.73 eV, or 39% of its mean size."}, "Si2Cl6": {"reaction": "Si2Cl6(g) → 1/2 Si(s) + 3/2 SiCl4(g)", "electronic energy, and free energy at 200, 300 and 400 °C with each gas at 1 bar, in eV": {"rev-vdW-DF2": [-0.11, -0.37, -0.41, -0.46], "r²SCAN+rVV10": [-0.16, -0.42, -0.46, -0.51], "optB88-vdW": [-0.07, -0.33, -0.38, -0.42], "RPBE": [-0.11, -0.38, -0.42, -0.47]}, "agreement": "The functionals agree on the sign at 300 °C, where they differ by up to 0.08 eV, or 19% of its mean size."}, "H2": "none"}, "decomposition_in_the_gas": {"method": "Single points in Gaussian bases in our DFT code, on PBE0-D3(BJ) structures, for the single steps that a search with the learned potential OrbMol-v2 found likeliest. Saddles have transition-state theory's rates, and bonds that break without one a ceiling, from rejoining at every collision. The rates are for 10 Pa of the vapour in 100 Pa of N2, and are forward ones alone, so less is lost where the products rejoin. Surfaces, chains and routes of several steps aren't counted, and can be far faster. Against 5 measured rates of silanes' and aluminium alkyls' eliminations at high pressure, the rates were off by a mean factor of 18.1 in ωB97M-V, 19.8 in PBE0-D3(BJ) and 86.0 in r²SCAN-D4. As free-energy barriers, in ωB97M-V, 8 differences between them of over 0.2 eV (0.68 on average) were 29% off, and 100% had the right sign. So ωB97M-V missed our pass mark (tenfold, with differences under 50% off and 85% right in sign). No transition metal's rate was checked, nor the slowing at low pressure. These rates aren't in the simulation.", "CoCp(CO)2": {"fastest_at_400_°C": "CoCp(CO)2 → CoCp(CO) + CO", "doubts": ["Some of these results are doubtful; see the notes after them."], "log10 of a ceiling on the calculated channels' forward rate per second at 200, 300 and 400 °C": {"ωB97M-V": [4.1, 5.4, 6.0], "PBE0-D3(BJ)": [2.8, 4.5, 5.5], "r²SCAN-D4": [-2.6, 1.0, 3.4], "ωB97M(2)": [-14.5, -8.8, -4.8], "CCSD(T)": [-1.1, 2.2, 4.2]}, "notes_on_the_results": {"doubts": ["The fastest channel, CoCp(CO)2 → CoCp(CO) + CO, needs a change of spin, so its real rate may be lower by many powers of ten.", "ωB97M-V's energy of CoCp(CO)2 → CoCp(CO) + CO is 66 kJ/mol below CCSD(T)'s 187 (both electronic), so the main value is unsure.", "The energy of CoCp(CO)2 → CoCp(CO) + CO by ωB97M(2) lies 108 kJ/mol outside the other functionals' 121 to 201 (all electronic). Either side may be wrong."]}}, "Si2Cl6": {"fastest_at_400_°C": "Si2Cl6 → SiCl4 + SiCl2", "log10 of the calculated channels' forward rate per second at 200, 300 and 400 °C": {"ωB97M-V": [-7.2, -3.5, -1.0], "PBE0-D3(BJ)": [-7.7, -3.9, -1.3], "r²SCAN-D4": [-7.7, -4.0, -1.3], "ωB97M(2)": [-8.3, -4.4, -1.7], "CCSD(T)": [-8.8, -4.8, -2.1]}}, "H2": {"fastest_at_400_°C": "H2 → 2 H", "log10 of a ceiling on the calculated channels' forward rate per second at 200, 300 and 400 °C": {"ωB97M-V": [-39.8, -31.6, -25.8], "PBE0-D3(BJ)": [-38.0, -30.1, -24.5], "r²SCAN-D4": [-39.4, -31.3, -25.6], "ωB97M(2)": [-39.8, -31.6, -25.8], "CCSD(T)": [-40.2, -31.9, -26.1]}}}}, "simulated_growth": {"about": "Simulated every 25 °C. Growth is the metal's atoms a nm² in the last cycle, and counts from 0.15. It's unlimited, as in chemical vapour deposition, if it's over 30 or if a dose of the precursor by itself still deposits over a quarter as much after 200 to 1,900 s of it, on the shared steps, which lack any traps or routes that this cycle's add. That deposit may then still be changing, by tenfold or more. What one reactant deposits otherwise is named at about that share, and etching is a net loss of the metal. Such rates assume an endless supply of gas. Self-limited growth needn't be saturated, since the cycle may clear the residues that stop a reactant by itself. A window is where growth is self-limited, the metal's share of the deposit is within 9 at.% of the film's, the precursor doesn't go on depositing with its residues, and no foreign solid is named. One is named only if it's favoured at the end of every dose (in unlimited growth, of the precursor's), among the elements and the incomplete set of compounds, nearly all binary, that were calculated. The face also has to hold over one atom a nm² of each of its foreign elements, even if only in whole ligands, so a solid may be favoured within a window too. Of several, the one that gains most for each of its atoms is named, though another may be more stable. Here the precursor by itself gets up to 2,900 s, which end in up to 600 doses of 2 s. Wherever growth passed those tests as self-limited, up to five cycles were also run with the precursor's dose 100 times as long, and likewise with that of any co-reactant with Al or Zn. The precursor's part of a deposit is its metal, and that co-reactant's is all the rest. Unless that part was then under 4.5 atoms a nm², or under 7.5 times the usual growth, whole runs followed with the dose 10 and 100 times as long, and one that swings gives its mean. A rise from one length to the next is steep if each usual dose's length adds over 0.15 atoms a nm², and over a quarter of the usual growth. Growth doesn't count as self-limited where that part passes 45 atoms a nm² (80 for the precursor on a metal, with a co-reactant of Si or B, or with one of Al or Zn where the precursor alone deposits under 0.15) with or after a steep rise, even if it then levels off. Where the hundredfold dose gave under 45, but over 13.5 and over 22.5 times the usual growth, a dose 1,000 times as long was run too, which counts only if its own rise is steep. All those runs start from the clean face, which a longer dose can poison sooner, so a rise can be missed. The amounts are given up to 400 °C, and not for the further runs. All four functionals put every checked deposition from a halide, a carbonyl or RuO4 too far uphill, by about half of its enthalpy's mean size, so a lack of growth, or etching, may be false even where they agree.", "doubt": "Any metal from the precursor by itself grows at this compound face's rates, though it would soon cover the face, so such growth may be false. The precursor's carbon has no sink in the model's main runs, so any that stays shuts the face, and limits the growth by assumption. A lack of deposition by the precursor alone, or a window's upper end, is therefore no sign that it's stable. In the other limit, if its carbon can also become graphite with no barrier, which may be too easy, the precursor alone first goes on depositing at 375 °C in rev-vdW-DF2. Only bare C atoms and chains become graphite, so any other fragments can jam the face, and delay that by over 100 K.", "rev-vdW-DF2": {"outcomes": {"50 °C": "no growth of CoSi2", "75 to 125 °C": "no growth of CoSi2, with solid SiO2 favoured", "150 to 300 °C": "no growth of CoSi2, with solid C favoured", "325 to 500 °C": "self-limited growth, off the film's composition, with solid C favoured", "525 to 550 °C": "self-limited growth, off the film's composition", "575 to 650 °C": "self-limited growth, off the film's composition; the precursor by itself deposits more if its residues can form Co3C (which is unstable to its elements at 300 °C, and so stands for an impure film)"}, "°C": [100, 150, 200, 250, 300, 350, 400], "Co in a cycle": [0, 0.017, 0.016, 0.049, 0.11, 0.36, 0.59], "Si in a cycle": [0, 0.014, 0.016, 0.049, 0.11, 0.21, 0.29], "Co from the precursor alone, with no sink for its carbon": [0, 0, 0, 0, 0, 0, 0], "Co from the precursor alone, if its residues can form solids, and its carbon graphite, with no barrier": [0, 0, 0, 0, 0, 0.094, 1.3], "C left in broken ligands by its first dose": [17, 15, 12, 11, 13, 15, 18], "at_300_°C_where_the_cycles_give_no_growth": {"left_on_each_nm2": {"Co(Cp)*": 2.2, "Co*": 1.4, "cyclo[CCCHCHCH]*": 0.34, "Co(cyclo[CCHCHCHCH])*": 0.14}, "most_limiting_step": "Si2Cl6* → SiCl2SiCl3* + Cl*, in the dose and purge of Si2Cl6. Its barrier on the bare face is 0.85 eV. Made ten times faster both ways, it raises the growth a few cycles later from 0.11 to 0.69, the most of 21 tried that pile up no residue. Over the last 20 of 200 more cycles the mean growth is 0.69 with that haste, and 0.11 without."}}, "r²SCAN+rVV10": {"outcomes": {"50 °C": "no growth of CoSi2", "75 to 100 °C": "no growth of CoSi2, with solid SiO2 favoured", "125 °C": "no growth of CoSi2, with solid C favoured", "150 °C": "no growth of CoSi2, with solid SiO2 favoured", "175 to 300 °C": "no growth of CoSi2, with solid C favoured", "325 to 500 °C": "self-limited growth, off the film's composition, with solid C favoured", "525 °C": "self-limited growth, off the film's composition", "550 to 650 °C": "self-limited growth, off the film's composition; the precursor by itself deposits more if its residues can form Co3C (which is unstable to its elements at 300 °C, and so stands for an impure film)"}, "°C": [100, 150, 200, 250, 300, 350, 400], "Co in a cycle": [0, 0.017, 0.0053, 0.023, 0.13, 0.36, 0.95], "Si in a cycle": [0, 0.0099, 0.0053, 0.023, 0.13, 0.34, 0.53], "Co from the precursor alone, with no sink for its carbon": [0, 0, 0, 0, 0, 0, 0], "Co from the precursor alone, if its residues can form solids, and its carbon graphite, with no barrier": [0, 0, 0, 0, 0.0055, 0.22, 2.5], "C left in broken ligands by its first dose": [11, 12, 16, 19, 24, 22, 19], "at_300_°C_where_the_cycles_give_no_growth": {"left_on_each_nm2": {"Co(Cp)*": 2.1, "Co*": 1.6, "Cl*": 1.0, "cyclo[CCCHCHCH]*": 0.54}, "most_limiting_step": "Si2Cl6* → SiCl2SiCl3* + Cl*, in the dose and purge of Si2Cl6. Its barrier on the bare face is 0.83 eV. Made ten times faster both ways, it raises the growth a few cycles later from 0.13 to 0.36, the most of 22 tried that pile up no residue. Over the last 20 of 200 more cycles the mean growth is 0.36 with that haste, and 0.13 without."}}, "optB88-vdW": {"outcomes": {"50 to 75 °C": "no growth of CoSi2", "100 °C": "no growth of CoSi2, with solid SiO2 favoured", "125 to 250 °C": "no growth of CoSi2, with solid C favoured", "275 to 475 °C": "self-limited growth, off the film's composition, with solid C favoured", "500 to 575 °C": "self-limited growth, off the film's composition", "600 to 650 °C": "self-limited growth, off the film's composition; the precursor by itself deposits more if its residues can form Co3C (which is unstable to its elements at 300 °C, and so stands for an impure film)"}, "°C": [100, 150, 200, 250, 300, 350, 400], "Co in a cycle": [0, 0.0067, 0.025, 0.13, 0.38, 0.78, 1.2], "Si in a cycle": [0, 0.0067, 0.025, 0.13, 0.36, 0.55, 0.58], "Co from the precursor alone, with no sink for its carbon": [0, 0, 0, 0, 0, 0, 0], "Co from the precursor alone, if its residues can form solids, and its carbon graphite, with no barrier": [0, 0, 0, 0, 0.0053, 0.24, 2.6], "still_changing_in_the_last_cycle": "125 °C", "earlier_cycles_that_did_grow_where_the_last_doesn't,_if_ten_or_more": {"150 °C": 16}, "C left in broken ligands by its first dose": [19, 14, 12, 11, 11, 15, 18], "at_250_°C_where_the_cycles_give_no_growth": {"left_on_each_nm2": {"Co(Cp)*": 2.2, "Co*": 0.98, "Cl*": 0.96, "cyclo[CCCHCHCH]*": 0.36}, "most_limiting_step": "Si2Cl6* → SiCl2SiCl3* + Cl*, in the dose and purge of Si2Cl6. Its barrier on the bare face is 0.93 eV. Made ten times faster both ways, it raises the growth a few cycles later from 0.13 to 0.4, the most of 12 tried that pile up no residue. Over the last 20 of 200 more cycles the mean growth is 0.4 with that haste, and 0.13 without."}}, "RPBE": {"outcomes": {"50 to 650 °C": "no growth of CoSi2"}, "°C": [100, 150, 200, 250, 300, 350, 400], "Co in a cycle": [0, 0, 0, 0, 0, 0, 0], "Si in a cycle": [0, 0, 0, 0, 0, 0, 0], "Co from the precursor alone, with no sink for its carbon": [0, 0, 0, 0, 0, 0, 0], "Co from the precursor alone, if its residues can form solids, and its carbon graphite, with no barrier": [0, 0, 0, 0, 0, 0, 0], "C left in broken ligands by its first dose": [0, 0, 0, 0, 0, 0, 0], "at_400_°C_where_the_cycles_give_no_growth": {"left_on_each_nm2": {"Si*": 7.3}, "most_limiting_step": "CoCp(CO)2* → Co(CO)2* + (Cp)*, in the dose and purge of CoCp(CO)2. Its barrier on the bare face is 0.81 eV. Made ten times faster both ways, it raises the growth a few cycles later from 5.4e-07 to 5.3e-06, the most of 16 tried that pile up no residue. Over the last 20 of 200 more cycles the mean growth is 5.3e-06 with that haste, and 5.4e-07 without."}}, "rev-vdW-DF2, if every adsorbate crowds every other": {"50 to 75 °C": "no growth of CoSi2", "100 to 375 °C": "no growth of CoSi2, with solid C favoured", "400 to 475 °C": "self-limited growth, off the film's composition, with solid C favoured", "500 to 575 °C": "self-limited growth, off the film's composition; the precursor by itself deposits more if its residues can form Co3C (which is unstable to its elements at 300 °C, and so stands for an impure film)", "600 to 650 °C": "growth, off the film's composition; the deposit rises steeply with a longer dose of CoCp(CO)2, to several layers; the precursor by itself deposits more if its residues can form Co3C (which is unstable to its elements at 300 °C, and so stands for an impure film)"}, "rev-vdW-DF2, if a metal atom can join or leave the film with one halogen, as at a kink": {"50 °C": "no growth of CoSi2", "75 to 125 °C": "no growth of CoSi2, with solid SiO2 favoured", "150 to 300 °C": "no growth of CoSi2, with solid C favoured", "325 to 500 °C": "self-limited growth, off the film's composition, with solid C favoured", "525 to 550 °C": "self-limited growth, off the film's composition", "575 to 650 °C": "self-limited growth, off the film's composition; the precursor by itself deposits more if its residues can form Co3C (which is unstable to its elements at 300 °C, and so stands for an impure film)"}}, "one_simulated_cycle": {"about": "Cycle 100 of rev-vdW-DF2's simulation at 375 °C, on each nm². Only the largest amounts are given.", "doses": [{"dose": "CoCp(CO)2", "gases_given_off_less_taken_up": {"CO(g)": 0.98, "H2(g)": 0.72, "CoCp(CO)2(g)": -0.49, "C2H2(g)": 0.048}, "left_after_its_purge": {"Co*": 3.0, "cyclo[CCCHCHCH]*": 1.7, "Co(cyclo[CCHCHCHCH])*": 0.76, "Co(Cp)*": 0.63}, "change_in_solids": {"Co(s)": 0.079, "CoSi(s)": -0.056, "Co2Si(s)": 0.055}}, {"dose": "Si2Cl6", "gases_given_off_less_taken_up": {"H2(g)": 0.27, "HCl(g)": 0.26, "Si2Cl6(g)": -0.12, "C2H2(g)": 0.051}, "left_after_its_purge": {"Co*": 2.8, "cyclo[CCCHCHCH]*": 2.1, "Co(cyclo[CCHCHCHCH])*": 0.67, "Co(Cp)*": 0.26, "CoCl*": 0.25, "Cl*": 0.23}, "change_in_solids": {"Co2Si(s)": 0.23, "Co(s)": -0.046}}, {"dose": "H2", "gases_given_off_less_taken_up": {"H2(g)": -1.6, "HCl(g)": 0.48, "CpH(g)": 0.33, "C2H2(g)": 0.26, "C2H4(g)": 0.036, "CH3(g)": 0.0052}, "left_after_its_purge": {"Co*": 2.5, "cyclo[CCCHCHCH]*": 0.97, "Co(Cp)*": 0.92, "Co(cyclo[CCHCHCHCH])*": 0.68}, "change_in_solids": {"CoSi(s)": 0.046, "Co2Si(s)": -0.046, "Co(s)": -0.032}}]}, "simulated_window_up_to_400_°C": {"rev-vdW-DF2": "none", "r²SCAN+rVV10": "none", "optB88-vdW": "none", "RPBE": "none", "agreement": "No functional has one.", "rev-vdW-DF2, if every adsorbate crowds every other": "none", "rev-vdW-DF2, if a metal atom can join or leave the film with one halogen, as at a kink": "none", "self-limited growth, without the window's other conditions": {"rev-vdW-DF2": "325 to 400 °C", "r²SCAN+rVV10": "325 to 400 °C", "optB88-vdW": "275 to 400 °C", "RPBE": "none"}}}